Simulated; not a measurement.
{"formula": "Ga(SH)S", "space_group": "Pna2_1", "property": "effective masses", "method": {"name": "r²SCAN without spin–orbit coupling or phonons, as the bare bands' conductivity masses, averaged over each edge's carriers at 300 K", "program": "The DFT code and BoltzTraP2 26.3.1", "known_error": "In our tests against HSE06 with spin–orbit coupling, r²SCAN's mean masses were 8% off for the electrons of 12 semiconductors and 13% off for the holes of nine, which were mostly too light."}, "notes": ["A carrier's mass is the harmonic mean over directions.", "The distance to the next band is the least at one k-point, among the states within 0.1 eV of the edge.", "The remaining notes are on the crystal's structure and ground state.", "The gap in r²SCAN is typically 20 to 30% too narrow, by our tests."], "structure": {"cell": {"a": 6.506, "b": 8.02, "c": 5.993}, "sites": [["Ga", "4a", 0.0589, 0.1124, 0], ["H", "4a", 0.1279, 0.6818, 0.165], ["S", "4a", 0.072, 0.1236, 0.3709], ["S", "4a", 0.0941, 0.6371, 0.3802]], "relaxed_in": "r²SCAN", "starting_structure": "a calculated one from the Alexandria database"}, "values": {"electron_mass_mₑ": 0.63, "electron_masses_by_direction_mₑ": {"along b": 0.48, "along a": 0.49, "along c": 1.7}, "electron_density_of_states_mass_mₑ": 0.71, "effective_density_of_conduction_states_at_300_K_per_cm3": 1.5e+19, "conduction_bottom_at": "Γ", "distance_to_the_next_conduction_band_eV": 0.13, "hole_mass_mₑ": 1.6, "hole_masses_by_direction_mₑ": {"along a": 0.77, "along b": 3.3, "along c": 3.4}, "hole_density_of_states_mass_mₑ": 2.1, "effective_density_of_valence_states_at_300_K_per_cm3": 7.5e+19, "valence_top_at": "Γ", "distance_to_the_next_valence_band_eV": 0.02}, "ground_state": {"method": "r²SCAN", "program": "dft", "energy_above_hull_meV_per_atom": 8, "magnetic_order": "none"}, "run_times": {"this_property": ["r²SCAN single point with band energies (16 atoms, 36 k-points, bands at 39 k-points): 33 s on 4 vCPUs (Intel Xeon).", "r²SCAN single point with band energies, 5 runs (16 atoms, 36 k-points): from 11 s (bands at 56 k-points) to 50 s (bands at 320 k-points) on 16 vCPUs (Intel Xeon), summing to 2.4 min.", "BoltzTraP2, band interpolation and Boltzmann transport (16 atoms, 6 bands, 504 irreducible k-points): 13 s on 4 vCPUs (AMD EPYC).", "Together these used 41 vCPU-minutes."]}}